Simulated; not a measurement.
{"formula": "Ba2SiO4", "space_group": "Pnma", "property": "the gap's shift by zero-point motion and by warming, and its slope", "method": {"name": "the gap with temperature, starting from the crystal as relaxed in r²SCAN", "program": "VASP 6.6.1; our DFT code; the learned potential PET-OMAD; the learned potential PET-MAD", "settings": {"functional": "r2SCAN"}, "run_in": "r²SCAN", "by_quantity": ["band gap: r²SCAN's gap plus its shift to 300 K, by r²SCAN's harmonic phonons, and in part a learned potential's expansion of a structure that it relaxed and DFT didn't", "slope of the gap with temperature, zero-point shift of the gap: r²SCAN's harmonic phonons, and in part a learned potential's expansion of a structure that it relaxed and DFT didn't"], "in_general": "Second-order perturbation theory (Allen, Heine and Cardona, non-adiabatic) shifts the ground state's band edges by PBEsol's or r²SCAN's harmonic phonons, corrected for long polar waves. Thermal expansion comes from a learned potential, which relaxes the crystal itself, and its effect from the ground state's method. Anharmonicity, spin–orbit coupling and excitons are omitted. PBE's zero-point shifts mostly lie within 25% of measured ones (Miglio and others, 2020), and slopes are usually too gentle. A run that names no functional takes r²SCAN where the tool allows that for the crystal, and otherwise PBEsol. In our tests on 15 crystals, r²SCAN's zero-point shifts were 40% over measured ones at the median. PBEsol's shifts are ABINIT's or Quantum ESPRESSO 7.5's, with our own pseudopotentials. r²SCAN's are VASP's, from displaced supercells. Our scripts join the sums and work out α, the expansion, supercells' force constants and, outside ABINIT, the longest waves."}, "caution": "Some of these results are doubtful; see the notes after them.", "structure": {"cell": {"a": 7.521, "b": 5.802, "c": 10.257}, "sites": [["Ba", "4c", 0.0086, 0.25, 0.1943], ["Ba", "4c", 0.3389, 0.25, 0.9155], ["Si", "4c", 0.272, 0.25, 0.5794], ["O", "4c", 0.194, 0.25, 0.4291], ["O", "4c", 0.4886, 0.25, 0.584], ["O", "8d", 0.1929, 0.0189, 0.6499]], "relaxed_in": "r²SCAN", "starting_structure": "a calculated one from the Materials Project"}, "values": {"zero-point_shift_of_the_gap_with_r²SCAN's_phonons_in_meV": -534, "shift_of_the_gap_at_300_K_from_the_static_crystal's_with_r²SCAN's_phonons_in_meV": -757, "change_of_the_gap_with_temperature_near_300_K_with_r²SCAN's_phonons_in_meV/K": -1.191, "change_of_the_gap_with_temperature_near_300_K_at_a_fixed_lattice_with_r²SCAN's_phonons_in_meV/K": -1.101, "zero-point_shift_of_the_gap_at_a_fixed_lattice_with_r²SCAN's_phonons_in_meV": -517, "shift_of_the_gap_at_300_K_at_a_fixed_lattice_with_r²SCAN's_phonons_in_meV": -720, "band_gap_at_300_K_with_r²SCAN's_phonons_in_eV": 4.64, "Fröhlich_coupling_α_of_the_more_strongly_coupled_carrier_with_r²SCAN's_phonons": 9.6}, "notes_on_the_results": {"notes": ["The gap with temperature, by the non-adiabatic theory of Allen, Heine and Cardona in VASP, with r²SCAN's electrons and harmonic phonons in the ground state's own cell. Between the ground state's band edges this calculation has a gap of 5.41 eV.", "At a fixed lattice, zero-point motion moves the valence edge (at Γ) by +343 meV and the conduction edge (at Γ) by −174, and so the gap by −517. At 300 K these are +477, −243 and −720 meV.", "For comparison, the long-range field of polar phonons alone would bind a hole by 419 meV (α = 9.6, with ⟨√m⟩² = 4.8 electron masses), and an electron by 162 meV (α = 3.7, with ⟨√m⟩² = 0.72 electron masses). That is Fröhlich's αħω, with ε∞ = 3.3, ε₀ = 16.0 and a mean polar phonon of 44 meV. The Born charges and ε∞ are by perturbation theory in our DFT code, with r²SCAN.", "The phonons' mean energy is 43 meV. The atoms' root mean square displacements along one axis at 0 and 300 K are, in pm: O 6.5 and 11.4; Si 4.2 and 7.4; Ba 3.8 and 9.3.", "The thermal expansion is by the quasi-harmonic approximation to first order, in the learned potential PET-OMAD, on a structure that the potential relaxed and DFT didn't. Put on the ground state's own cell, it changes the volume by +0.72% at 0 K and +1.84% at 300 K, by which temperature it has changed a by +0.50%, b by +1.09% and c by +0.25%. In r²SCAN that moves the gap by −17 and −37 meV, with a slope of −0.091 meV/K near 300 K. A second learned potential, PET-MAD, gives its own expansion, likewise of a structure that it relaxed, by which the gap in r²SCAN moves by −18 and −38 meV, with a slope of −0.092 meV/K. Such potentials' expansions are typically 10 to 20% off measurement, and they often err on which axis expands more.", "In all, the gap lies −534 meV from the static crystal's at 0 K, and −757 meV at 300 K. Near 300 K it changes by −1.191 meV/K: −1.101 by vibrations and −0.091 by expansion. With r²SCAN's static gap of 5.40 eV, that leaves 4.64 eV at 300 K.", "The phonons were calculated in one supercell, of 56 atoms and with one wave vector for its electrons, and interpolated to a mesh of 10×14×8, with a correction for longer polar waves. Halving that mesh moves the shifts at 0 and 300 K by 26 and 7 meV, and the slope by 0.09 meV/K. A hole couples so strongly that it may well trap itself, which this theory leaves out. The sum's broadening, of 20 meV, makes the polar phonons' part of the slope a tenth or two too steep."], "on_the_method": {"caveats": ["A hole couples so strongly that it may well trap itself, which this theory leaves out.", "A second learned potential, PET-MAD, gives its own expansion, likewise of a structure that it relaxed, by which the gap in r²SCAN moves by −18 and −38 meV, with a slope of −0.092 meV/K. Such potentials' expansions are typically 10 to 20% off measurement, and they often err on which axis expands more."]}}, "run_times": {"this_calculation": ["Our DFT code, r²SCAN single point (28 atoms, 24 k-points): 15 s on 4 vCPUs (Intel Xeon).", "Our DFT code, r²SCAN single point, 7 runs (28 atoms, 90 k-points): 6 to 16 s each on 16 vCPUs, summing to 60 s.", "Our DFT code, r²SCAN DFPT permittivity and Born charges with their ground state (28 atoms, 24 k-points, 32-point k-mesh for the field's response in a reduced basis): 4.6 min on 16 vCPUs (AMD EPYC).", "The learned potential PET-OMAD, relaxation, and quasi-harmonic phonons in supercells (28-atom unit cell): 7.4 min on 4 vCPUs (Intel Xeon).", "Our DFT code, r²SCAN single point with band energies, 7 runs (28 atoms, 24 k-points, bands at 52 k-points): 12 to 31 s each on 16 vCPUs, summing to 2.1 min.", "Our DFT code, r²SCAN single point with band energies, 2 runs (28 atoms, 24 k-points, bands at 10 k-points): 53 to 63 s each on 4 vCPUs (Intel Xeon).", "The learned potential PET-MAD, relaxation, and quasi-harmonic phonons in supercells (28-atom unit cell): 11 min on 4 vCPUs (Intel Xeon)."]}}